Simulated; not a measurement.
{"formula": "PbCdMnF6", "space_group": "P-31c", "property": "Bader charges", "method": {"name": "r²SCAN+U (U = 1.7 eV on Mn), with Bader's analysis of the density", "program": "our DFT code", "known_error": "In our tests on over 100 crystals, our DFT code's and VASP's mean charges of an element differed by 0.01 e in the median, and by about 0.3 e at most, in perchlorates, where our DFT code's match a calculation with all the electrons."}, "notes": ["A Bader charge is not an oxidation state: in a salt it's usually smaller, and in an alloy it also counts how the atoms share the space.", "Our own script averages the atoms' charges, and gives any maximum of the density on a bond between two like atoms of a non-metal or metalloid to those atoms.", "The values leave out spin–orbit coupling.", "The remaining notes are on the crystal's structure and ground state.", "In our tests on five chlorides and bromides, the gap in r²SCAN with a U was up to 1.5 eV too narrow. We have tested no fluoride, whose gap may be several eV too narrow.", "With spin–orbit coupling a gap in r²SCAN+U is usually too narrow, so it needn't be nearer the real one than the gap without.", "r²SCAN+U can choose the wrong magnetic order, or give one to a crystal that really has none."], "caution": "The crystal's structure or ground state is in some doubt; see the notes after the results.", "values": {"mean_charges_e": {"Pb": 1.65, "Cd": 1.49, "Mn": 1.65, "F": -0.8}, "mean_basin_volumes_Å3": {"Pb": 22.7, "Cd": 14.7, "Mn": 10.0, "F": 16.2}}, "structure": {"cell": {"a": 5.743, "c": 10.176}, "sites": [["Pb", "2b", 0, 0, 0], ["Cd", "2c", "1/3", "2/3", 0.25], ["Mn", "2d", "2/3", "1/3", 0.25], ["F", "12i", 0.0146, 0.3611, 0.6385]], "relaxed_in": "r²SCAN+U (U = 1.7 eV on Mn)", "starting_structure": "a calculated one from the Alexandria database"}, "ground_state": {"method": "r²SCAN+U", "program": "our DFT code", "energy_above_hull_meV_per_atom": 46, "magnetic_order": "ferromagnetic", "kind_of_order_is_decided_in_this_method": false}, "notes_on_the_results": {"notes": ["The remaining notes are on the crystal's structure and ground state.", "The magnetic order is undecided, since the lowest states are too close to rank with confidence.", "The gap depends on the order: in r²SCAN+U and on the same k-points, another state, with opposed spins and no net moment, has a gap that is 0.20 eV wider."]}, "run_times": {"this_property": ["Our DFT code, r²SCAN+U single point with Bader charges (18 atoms, 196 k-points, spin-polarised): 27 s on 16 vCPUs (Intel Xeon)."]}}